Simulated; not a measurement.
{"formula": "Sc11Nb3O24", "space_group": "P1", "property": "point defect", "of": {"defect": "F on O's site", "site": ["O", "1a", 0.3054, 0.7625, 0.1238]}, "method": {"name": "r²SCAN supercell at one k-point, searched from several starting structures in PBEsol, relaxed in VASP, given its energies by single points in our DFT code, corrected for its size, and set against HSE06's band edges", "program": "VASP 6.6.1 for the supercells' structures, with our DFT code for their energies, our DFT code for the band edges and the permittivity, and pydefect 0.10.1 for the correction", "known_error": "Twenty donors' levels were 0.15 eV from measured ones on average, but the seven deeper than 0.1 eV were 0.4 off and the worst 1.4; formation energies were 0.5 eV off for Schottky and Frenkel pairs, nearly all in halides, and a like calculation of neutral oxygen vacancies was 0.8 eV off. All those tests but the oxygen vacancies' had VASP's energies for the supercells, and not our DFT code's. The cells weren't relaxed again in our DFT code, which would usually change the energies only slightly."}, "notes": ["Only the nearest neighbours are listed, so longer bonds may be left out. In such a compound of Nb, HSE06's gap may be too wide as well as too narrow, and the levels' depths err with it. The edges' error also passes into the formation energies of charged states, and of those with a shallow or localised carrier.", "The remaining notes are on the crystal's structure and ground state.", "In a wide-gap oxide of Ti, V, Nb, Ta, Mo or W, the gap in r²SCAN is typically 0 to 15% below the measured edge of absorption, by our tests."], "caution": "Some of these results are doubtful; see the notes after them.", "values": {"host_band_gap_eV": 4.52, "stable_charges": [1], "further_charges_may_be_stable": true, "transition_levels": [], "formation_energy_with_fermi_level_at_valence_band_top_eV": {"+1": -3.31}, "formation_energy_with_fermi_level_in_mid_gap_eV": -1.05, "growth_for_these_energies": {"favours_the_defect": "most", "chemical_potentials_from_elements_at_0_K_eV": {"F": -4.54, "O": -3.91}, "in_equilibrium_with": ["the phases into which the crystal would decompose, in its place", "solid Sc₂O₃ from the Materials Project", "solid ScNbO₄ from the Materials Project", "solid ScOF from the Materials Project", "solid ScNb₃O₆ from our own calculations"]}}, "structure": {"cell": {"a": 6.071, "b": 6.115, "c": 23.563, "alpha": 92.93, "beta": 92.93, "gamma": 99.26}, "sites": [["Sc", "1a", 0, 0, 0], ["Sc", "1a", 0.0055, 0.8263, 0.1546], ["Sc", "1a", 0.0232, 0.6618, 0.3032], ["Sc", "1a", 0.0427, 0.3941, 0.5692], ["Sc", "1a", 0.0479, 0.1536, 0.8674], ["Sc", "1a", 0.2276, 0.7498, 0.687], ["Sc", "1a", 0.234, 0.5146, 0.9823], ["Sc", "1a", 0.2733, 0.8998, 0.5533], ["Sc", "1a", 0.2733, 0.4138, 0.1175], ["Sc", "1a", 0.3013, 0.6387, 0.8267], ["Sc", "1a", 0.477, 0.0064, 0.9364], ["Sc", "1a", 0.4869, 0.7766, 0.2312], ["Sc", "1a", 0.5118, 0.5088, 0.4986], ["Sc", "1a", 0.5145, 0.1569, 0.8043], ["Sc", "1a", 0.5517, 0.6571, 0.3664], ["Sc", "1a", 0.7315, 0.2608, 0.1857], ["Sc", "1a", 0.7381, 0.0229, 0.4815], ["Sc", "1a", 0.7719, 0.4114, 0.0548], ["Sc", "1a", 0.8048, 0.1451, 0.326], ["Sc", "1a", 0.8108, 0.91, 0.6149], ["Sc", "1a", 0.9805, 0.5099, 0.4354], ["Sc", "1a", 0.9827, 0.2716, 0.7312], ["Nb", "1a", 0.2561, 0.2452, 0.2491], ["Nb", "1a", 0.2724, 0.0849, 0.404], ["Nb", "1a", 0.5113, 0.3189, 0.6517], ["Nb", "1a", 0.5437, 0.8928, 0.0755], ["Nb", "1a", 0.7535, 0.7491, 0.7492], ["Nb", "1a", 0.7675, 0.5817, 0.9041], ["O", "1a", 0.0245, 0.6197, 0.7584], ["O", "1a", 0.0499, 0.5076, 0.8791], ["O", "1a", 0.0536, 0.7042, 0.608], ["O", "1a", 0.0845, 0.3039, 0.0453], ["O", "1a", 0.1282, 0.1694, 0.172], ["O", "1a", 0.1532, 0.1177, 0.3217], ["O", "1a", 0.1628, 0.7614, 0.3865], ["O", "1a", 0.1593, 0.8335, 0.2342], ["O", "1a", 0.1938, 0.6028, 0.5061], ["O", "1a", 0.2252, 0.2024, 0.946], ["O", "1a", 0.2327, 0.407, 0.6796], ["O", "1a", 0.2357, 0.3003, 0.7982], ["O", "1a", 0.2945, 0.865, 0.0103], ["O", "1a", 0.2966, 0.9541, 0.8564], ["O", "1a", 0.3054, 0.7625, 0.1238], ["O", "1a", 0.3386, 0.536, 0.2941], ["O", "1a", 0.3734, 0.4078, 0.4135], ["O", "1a", 0.388, 0.0683, 0.4811], ["O", "1a", 0.4028, 0.0089, 0.6422], ["O", "1a", 0.4027, 0.3687, 0.5769], ["O", "1a", 0.4438, 0.8414, 0.7572], ["O", "1a", 0.4663, 0.6496, 0.9218], ["O", "1a", 0.4731, 0.4564, 0.1962], ["O", "1a", 0.4883, 0.555, 0.0481], ["O", "1a", 0.5304, 0.1952, 0.1043], ["O", "1a", 0.5327, 0.1291, 0.2585], ["O", "1a", 0.5559, 0.0115, 0.3788], ["O", "1a", 0.5919, 0.8156, 0.5481], ["O", "1a", 0.6299, 0.6677, 0.6707], ["O", "1a", 0.6456, 0.3273, 0.7331], ["O", "1a", 0.6525, 0.6142, 0.822], ["O", "1a", 0.6539, 0.2591, 0.8876], ["O", "1a", 0.6823, 0.0989, 0.0081], ["O", "1a", 0.6976, 0.9175, 0.1693], ["O", "1a", 0.7291, 0.71, 0.446], ["O", "1a", 0.7413, 0.8057, 0.296], ["O", "1a", 0.791, 0.3635, 0.505], ["O", "1a", 0.8019, 0.4606, 0.3561], ["O", "1a", 0.8102, 0.2613, 0.632], ["O", "1a", 0.8316, 0.0376, 0.7946], ["O", "1a", 0.852, 0.8461, 0.0719], ["O", "1a", 0.8632, 0.9067, 0.9145], ["O", "1a", 0.8897, 0.568, 0.9808], ["O", "1a", 0.9134, 0.488, 0.1365], ["O", "1a", 0.9455, 0.3479, 0.2563], ["O", "1a", 0.9725, 0.1528, 0.421], ["O", "1a", 0.9734, 0.9499, 0.6994], ["O", "1a", 0.998, 0.0534, 0.5482]], "relaxed_in": "r²SCAN", "starting_structure": "a calculated one from the Materials Project"}, "ground_state": {"method": "r²SCAN", "program": "our DFT code", "energy_above_hull_meV_per_atom": 12, "magnetic_order": "none"}, "notes_on_the_results": {"notes": ["Charges from +1 to −1 were calculated, in a supercell of 228 atoms whose images lie 9.3 Å apart. There, at one mean-value k-point, away from Γ, VASP relaxed twelve defect structures with PBEsol, and then, with r²SCAN, the best at each charge that the defect held. A relaxation stops, often at its first step in the second functional, once it is predicted to gain under 4 meV more in the first or 8 meV in the second, and that gain is counted. One that runs out of steps may have up to 50 meV left. The size correction (after Kumagai and Oba) uses a static permittivity of 24 to 32 by axis. Of three sites it is on the one that is lowest at a charge of +1, by 0.04 and 0.34 eV in PBEsol. Its other charges were started only there, and on another site its levels may differ. Of the 48 sites that O has, only three were calculated.", "Aligned by the mean electrostatic potential, HSE06's valence-band top lies 0.66 eV below r²SCAN's, and its conduction-band bottom 0.42 eV above r²SCAN's, whose gap is 3.45 eV with the supercell's settings. Unless it is said below, a deep level stays put while those edges move, so its depth changes by that edge's shift.", "The formation energies and levels are from single points in our DFT code with r²SCAN, at the same k-point, on the structures that VASP relaxed: the perfect cell's and the defect's at a charge of +1, and also as the trapped electron distorts it. The elements' energies are our DFT code's too, as the chemical potentials are. The structures, the spins, the orbitals that decide which states count and the relaxation that follows a capture are VASP's. So are r²SCAN's own gap and band edges above, and the energy by which the perfect crystal traps a carrier, which therefore compares only roughly with the energies here.", "It isn't known whether the defect can turn negative.", "At a charge of +1, it has 2 Sc at 2.12 to 2.22 Å, 1 Nb at 2.19 Å and 2 O at 2.48 to 2.55 Å, where O had 1 Nb at 1.98 Å, 2 Sc at 2.08 to 2.11 Å and 2 O at 2.54 to 2.57 Å. At a charge of 0 the defect has the localised electron. 78% of its orbital is on one Nb. The Nb's 6 bonds to O, of 1.94 to 2.27 Å, lengthen by between 0.04 and 0.09 Å, and its bond to F, of 2.19 Å, hardly changes.", "These energies put the crystal 12 meV per atom above its competing phases of other formulas, which is within the functional's error, so it is taken as level with them, which narrows the chemical potentials' range or fixes them.", "The following capture's numbers are only for information, and aren't settled, since the energy of one of its two charges isn't. At a charge of 0 the defect can capture a hole from the valence-band top, which frees 3.94 eV. The atoms then move, by 1.5 amu^½ Å in mass-weighted distance, and give 0.87 eV to phonons, so the emission peaks at 3.07 eV. Of that relaxation, 0.16 eV is the correction for the cell's size, mostly for the ions' polarisation beyond it. The motion and its forces are only those within the cell. By the forces that set off that motion, the phonons' mean energy is 78 meV, and so the Huang–Rhys factor is 11. That makes the band 0.61 eV wide at half its height in the cold, and 0.65 eV at 300 K. The two states' parabolas cross 2.7 eV up, which is the classical barrier to capture without light. Any error in HSE06's gap passes into these energies.", "At a charge of −1 the extra electrons spread widely from each of the search's usual starting structures that settled in PBEsol, whose conduction band lies too low. A DX centre isn't ruled out.", "An electron traps itself beside it by 0.68 eV, and in the perfect crystal by 0.71 eV, both by VASP, so the defect hardly binds it, and the energy and levels at a charge of 0 aren't counted.", "These numbers aren't settled, and are only for information. With the Fermi level at the valence-band top, the formation energy came out at 0.62 eV at a charge of 0. A localised carrier's energy is from an orbital of the distorted cell without it, and moves with its band edge from r²SCAN to HSE06. Counted from the valence-band top, the runs put the level (+1/0) at 3.94 eV.", "F₂ and O₂ are taken as no richer than at 1000 K and 1 bar, and all else is at 0 K. With the Fermi level less than 3.31 eV above the valence-band top its energy is below zero, so it would form until it had pushed the Fermi level back.", "Another form of this crystal is 4 meV per atom lower, so this one may be unstable to a distortion that this supercell can't hold."]}, "run_times": {"this_property": ["Our DFT code, r²SCAN single point (76 atoms, 16 k-points): 23 s on 16 vCPUs (AMD EPYC).", "Our DFT code, HSE06 single point with band energies (76 atoms, 9 k-points, bands at 4 k-points): 12 min on 32 vCPUs (AMD EPYC).", "Our DFT code, r²SCAN single point with band energies (76 atoms, 30 k-points, bands at 4 k-points): 50 s on 16 vCPUs (AMD EPYC).", "Our DFT code, r²SCAN DFPT Γ-point phonons, permittivity and Born charges with their ground state (76 atoms, 16 k-points, further k-points of its own for the field's response): 90 min on 16 vCPUs (AMD EPYC).", "pydefect, finite-size charge corrections, 15 runs: 3 to 9 s each on 4 vCPUs, summing to 60 s.", "Our DFT code, r²SCAN single point, 3 runs (228 atoms, 1 k-point): from 6.1 min to 9.0 min (charged cell) on 4 vCPUs (Intel Xeon), summing to 23 min.", "Our DFT code, r²SCAN single point with band energies (76 atoms, 30 k-points, bands at 13 k-points): 48 s on 16 vCPUs (AMD EPYC).", "Its runs, timed or not, include those on the perfect crystal, and any on an element, but not those behind its hull of competing phases."]}}